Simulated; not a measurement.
{"formula": "BaAl2Se2S2", "space_group": "Cccm", "property": "large polarons", "method": {"name": "r²SCAN+rVV10, by Fröhlich's model and Feynman's solution of it, from the band masses, the Born charges and the vibrations at Γ, with the response to a field in r²SCAN", "program": "dft", "known_error": "In our tests on six simple semiconductors and halides, the electrons' coupling lay within 20% of the value that follows from measurements in five (listed by Devreese, arXiv:cond-mat/0004497) and was half of it in CuCl (whose measured phonon we took from memory), and holes, edges of d or f bands and compounds of Pb, Bi or Po weren't tested."}, "notes": ["Spin–orbit coupling is left out. Where an edge is made of the levels of Se, other than s levels, it can change that carrier's mass severalfold, and the other values change with the mass.", "Masses are in electron masses, at the polar phonons' energy from each band edge, and α is the Fröhlich coupling. The model leaves out short-range forces, which can trap a carrier whatever its α.", "Here k is in the reciprocal vectors of the cell that is given.", "The remaining notes are on the crystal's structure and ground state.", "The gap in r²SCAN+rVV10 is typically 20 to 30% too narrow, by our tests."], "structure": {"cell": {"a": 6.068, "b": 11.181, "c": 11.15}, "sites": [["Ba", "4a", 0, 0, 0.25], ["Al", "8l", 0.0075, 0.2589, 0], ["Se", "8k", 0.25, 0.25, 0.3374], ["S", "8l", 0.235, 0.0963, 0]], "relaxed_in": "r²SCAN+rVV10", "starting_structure": "a calculated one, made by putting other elements into a structure from the Materials Project or the Crystallography Open Database and relaxing it with the learned potential PET-OMat"}, "values": {"electron_frohlich_coupling": 1.9, "electron_polaron_binding_meV": 55, "electron_polaron_mass_m_e": 0.96, "hole_frohlich_coupling": 2.63, "hole_polaron_binding_meV": 77, "hole_polaron_mass_m_e": 2.1, "mean_longitudinal_polar_phonon_meV": 28}, "ground_state": {"method": "r²SCAN+rVV10", "program": "dft", "energy_above_hull_meV_per_atom": 7, "magnetic_order": "none"}, "notes_on_the_results": {"notes": ["ε∞ is 4.44 and ε₀ is 7.81, and 1/ε∞ − 1/ε₀, as a mean over directions, is 0.0973. The longitudinal polar modes that screen most lie between 12 and 60 meV. One mean stands for them only roughly.", "Electrons, at Γ: the conductivity mass is 0.64, and α uses ⟨√m⟩² = 0.70. Summed over the polar modes, α is 1.90, and with a mean phonon of 28 meV the length √(ħ/2mω) is 13.9 Å. The polaron is bound by 54.8 meV, and its mass is 0.96. With the band's anisotropy, the coupling adds to the polaron's mass, to first order, as α = 2.11 would in a round band. By direction and band, the masses run from about 0.46 to 1.7 or more, so one mass stands for them only roughly. Another valley at the zone-boundary point k = (0, 1, 0), 0.08 eV further from the gap, is left out.", "Holes, at Γ: the conductivity mass is 0.85, and α uses ⟨√m⟩² = 1.3. Summed over the polar modes, α is 2.63, and with a mean phonon of 28 meV the length √(ħ/2mω) is 10.1 Å. The polaron is bound by 76.6 meV, and its mass is 2.1. With the band's anisotropy, the coupling adds to the polaron's mass, to first order, as α = 4.15 would in a round band. By direction and band, the masses run from about 0.29 to 11 or more, so one mass stands for them only roughly.", "Each band within 0.12 eV of an edge is calculated out to 0.4 Å⁻¹ from it, and interpolated smoothly between the calculated directions. The conductivity mass is from the carriers' mean squared speed in those bands, by Boltzmann's weights. Their kT is set to two fifths of the phonons' energy, so that a parabolic band's current would be carried at that energy.", "For the coupling and the range of masses, a band is taken as a parabola in each direction, which understates α and the polaron's mass where it flattens further out. Where it doesn't reach the phonons' energy, the parabola is fitted where it comes nearest to that, and is rough. In the coupling, a split-off band counts by its Boltzmann factor at 300 K, or is left out if it's over 0.04 eV away and flat in some direction. A polaron's mass is the conductivity mass times the factor that Feynman's whole solution gives for the ellipsoid that best fits its band."]}, "run_times": {"this_property": ["r²SCAN+rVV10 finite-difference Γ-point phonons with their ground state (14 atoms, 24 k-points): 6 s on one H100 GPU.", "r²SCAN DFPT permittivity and Born charges with their ground state (14 atoms, 24 k-points, further k-points of its own for the field's response): 73 s on 4 vCPUs (Intel Xeon Platinum 8375C).", "r²SCAN+rVV10 single point with band energies (14 atoms, 24 k-points, bands at 56 k-points): 9 s on 16 vCPUs (AMD EPYC).", "r²SCAN+rVV10 single point with band energies, 6 runs (14 atoms, 24 k-points): from 10 s (bands at 4 k-points) to 13 s (bands at 6 k-points) on 4 vCPUs (AMD EPYC), summing to 67 s.", "Together these used 12 vCPU-minutes and 6 s of an H100."]}}